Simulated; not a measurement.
{"property": "capture of carriers at a defect's level", "host": "silicon", "formula": "Si", "space_group": "Fd-3m", "defect": "Bi on a site of Si next to Bi on a site of Si", "symbol": "Bi_Si–Bi_Si", "level": "(+1/0)", "series": ["Capture at the levels of Bi_Si–Bi_Si in silicon", "Capture at the (+1/0) level of Bi_Si in silicon, alone and with a neighbouring defect"], "method": "Every value is calculated by DFT, and not measured, in our plane-wave PAW DFT code. Each is under its method's name: the screened hybrid HSE06; DD-r²SCAN, which is r²SCAN with a share of 1/ε∞ = 0.089 of unscreened exact exchange; the middle-range hybrid HISS; or plain r²SCAN, whose gap is too narrow. The cell has 216 sites, on r²SCAN's lattice, with a shifted 2×2×2 k-mesh and smooth cutoffs centred on 300 eV (HSE06 and HISS) and 330 eV (DD-r²SCAN and r²SCAN). Each charge's start came from a search of many sites, shapes and spins in r²SCAN and HSE06, on an earlier build. HSE06 relaxed those starts. To find two states that a downhill path joins, one charge's structure is then given the other charge and relaxed. Each method relaxed both states at those spins, and followed each along the line through the minima, with closed shells kept unpolarised. Lower electronic states were searched for at both minima's structures, and not at the other points. The points take a looser SCF tolerance than the default, which moved a test's energy by under 0.2 meV. Where the carrier leaves its orbital on the defect, the difference of the two curves is extended as a straight line. Levels have Kumagai and Oba's correction (Phys. Rev. B 89, 195205), and count from that method's own band edges. Cross-sections follow Alkauskas, Yan and Van de Walle (Phys. Rev. B 90, 075202), on each method's anharmonic curves. All take HSE06's electron–phonon coupling with the bands within 26 meV of the edge, uncorrected for the cell's charge, and a point charge's Sommerfeld factor at HSE06's harmonic mean mass. That analysis is by our own code. There is no spin–orbit coupling, dispersion term, vibrational entropy or narrowing of the gap by vibrations.", "lab_check": {"result": "This kind missed most of the marks that were set before it was compared with measurements. Only its levels passed. The figures are HSE06's, mostly for Si, Ge and GaN, and no gate oxide or silicon nitride was checked.", "levels": "Passed in HSE06 and DD-r²SCAN, and missed in the other two. 55 of 57 were found, and missed by 0.13 eV on average (10% of the gap), and by up to 0.67. DD-r²SCAN's missed by 0.13, HISS's by 0.18 and r²SCAN's by 0.28. Differences within a host missed by 0.14 eV, which is 90% of their mean size, though those over 0.2 eV had the right sign in 93% of pairs. The only three in oxides (Ga₂O₃ and ZnO) were all about 0.4 eV too shallow (34 to 71% of their depth). HSE06's gaps of GaN and AlN are 8% too narrow, and the other hybrids' 5 to 16% too wide. Oxides' gaps may be further off.", "relaxation_energies": "Missed. 20 were too large by 0.17 eV on average (53% of the measured mean), as an offset and not a factor, and the other hybrids' were larger still. In GaN about 0.07 eV of that comes from how the measured ones are defined. Changes within a host were good to 28%, and those over 0.1 eV had the right sign in 96% of pairs. Ten phonon energies were 37% too low, largely as they leave out the ions beyond the cell.", "light": "Missed. All 16 energies were too low, by 0.45 eV on average (17%; DD-r²SCAN's missed by 12% and HISS's by 11%) and by up to 1.3 in ZnO, though changes over 0.2 eV within a host all had the right sign. Ten widths in GaN were within 11% on average, but their order was unreliable.", "cross_sections": "Missed badly. 30 of 44 got a value. The 16 that release under three times their relaxation energy were off by a median factor of 10, and by up to 10⁵. The other 14 were off by a median factor of about 6,000, and by up to 10¹⁰ or more, nearly all too low, as were all 7 at attractive centres.", "barriers": "Missed. The cross-sections' own had a value for only 11, which missed by 0.02 eV on average, or as much as their size. Of the 16 classical barriers on the curves, 8 were under 0.1 eV, and the rest were 0.12 to 2.3 eV. So a high barrier or a small cross-section here doesn't show that the real capture is slow."}, "known_error": "A random sample, of 69 levels of 25 defects, was repeated in HSE06 in a cell about twice as large, at one k-point. In gaps over 2 eV the levels moved by 0.3% of the gap on average, the relaxation energies by 1.5% of their mean and the barriers by 5% of theirs. In narrower gaps those were 1.3%, 7% and 27%, the last mostly in a few cases. Cross-sections typically moved under twofold, but at worst by over 10⁵ (in Ge). By the later, fuller set of those repeats, about one in nine distances between the minima, and one in seven Huang–Rhys factors, moved by 10% or more. Searching 26 crossings in all coordinates changed their barriers by about 20% of their mean, and lowered 5 by over 0.1 eV. In a small cell, VASP's HSE06 repeated 172 sums of the two relaxation energies to 0.3% of their mean in the wider gaps, and to 0.5% in the narrower. In one more it ended in another electronic state, and was 55% higher. A barrier that rests on an extended curve is rough. Searching 61 defects again, with three times the random moves, found a lower state at 7 of their 183 stable charges (4%).", "definitions": "Q is the mass-weighted distance along the straight line from the higher charge's minimum (x = 0) to the lower's (x = 1). A charge's relaxation energy is its energy at the other's structure above its own minimum. Its phonon energy is from the cell's curvature along Q about that minimum, and its Huang–Rhys factor counts the phonons in its relaxation. A barrier on the curves is the least classical energy at which the two states meet, with the carrier at its band's edge. Tunnelling or a crossing off the line can make a real activation energy far lower, and a repulsive centre's field adds to it. Marcus's is (released − λ)²/4λ, for the mean relaxation energy λ, where the two are within twofold. A capture is inverted if it releases more than the final charge's relaxation energy. Light's energies are vertical ones, between the level and that band's edge. They're given where they lie in the gap and both charges keep the carrier on the defect, and don't show that it glows. A width is at half height, for a Gaussian. It takes one vibration along the line for all those in the cell, and so is narrower than they would give wherever soft and stiff ones both take part. A cross-section is for direct capture by many phonons alone, into one final structure, and is the coefficient over √(3kT/m), with the density-of-states mass. It leaves out capture through excited or hydrogen-like states, other vibrations, Auger capture and light, so a real one can be far larger. The carrier is taken to be in its band, though many oxides trap holes by themselves. A host's atom between the sites, with an empty site beside it, has sometimes just swung aside by about 1 Å, with its bonds whole. A small v is a vacancy.", "notes_with_values_in_HSE06_unless_they_name_another_method": ["Some of these results are doubtful; see the notes after them."], "band_gap_eV": {"HSE06": 1.14, "DD-r²SCAN": 1.15, "HISS": 1.42, "r²SCAN": 0.77}, "level_above_valence_band_eV": {"HSE06": 0.81, "DD-r²SCAN": 0.83, "HISS": 1.09, "r²SCAN": 0.63}, "distance_between_the_minima_u½Å": {"HSE06": 14.33, "DD-r²SCAN": 13.42, "HISS": 13.95, "r²SCAN": 13.4}, "longest_move_of_an_atom_Å": {"HSE06": 0.82, "DD-r²SCAN": 0.77, "HISS": 0.81, "r²SCAN": 0.75}, "states": [{"charge": 1, "net_spin_μB": 1, "structure_in_HSE06": "One Bi lies on a 4-fold site of Si, with 3 Si at 2.61 Å and 1 Bi at 2.89 Å. One Bi lies on a 4-fold site of Si, with 3 Si at 2.61 Å and 1 Bi at 2.89 Å. Those two atoms are 2.89 Å apart.", "relaxation_energy_eV": {"HSE06": 0.36, "DD-r²SCAN": 0.35, "HISS": 0.42, "r²SCAN": 0.35}, "phonon_energy_meV": {"HSE06": 7, "DD-r²SCAN": 7, "HISS": 7, "r²SCAN": 7}, "Huang_Rhys_factor": {"HSE06": 53.0, "DD-r²SCAN": 53.0, "HISS": 58.0, "r²SCAN": 50.0}}, {"charge": 0, "net_spin_μB": 0, "structure_in_HSE06": "One Bi lies on a 4-fold site of Si, with 3 Si at 2.64 Å and 1 Bi at 3.23 Å. One Bi lies between the sites, with 6 Si at 2.59 to 3.12 Å and 1 Bi at 3.23 Å. A 4-fold site of Si is empty, 2.09 Å from the Bi and 1.14 Å from the Bi. Those two atoms are 3.23 Å apart.", "relaxation_is_a_rough_one_from_an_extended_curve_in": "HSE06, DD-r²SCAN, HISS and r²SCAN", "relaxation_energy_eV": {"HSE06": 0.36, "DD-r²SCAN": 0.28, "HISS": 0.36, "r²SCAN": 0.14}, "phonon_energy_meV": {"HSE06": 8, "DD-r²SCAN": 8, "HISS": 9, "r²SCAN": 7}, "Huang_Rhys_factor": {"HSE06": 43.0, "DD-r²SCAN": 36.0, "HISS": 42.0, "r²SCAN": 21.0}}], "electron_capture": {"reaction": "Bi_Si–Bi_Si(+1) + e⁻ → Bi_Si–Bi_Si(0)", "centre": "attractive", "energy_released_eV": {"HSE06": 0.33, "DD-r²SCAN": 0.32, "HISS": 0.33, "r²SCAN": 0.14}, "barrier_rests_on_an_extended_curve_in": "HSE06, DD-r²SCAN, HISS and r²SCAN", "barrier_on_the_curves_eV": {"HSE06": 0.0, "DD-r²SCAN": 0.01, "HISS": 0.0, "r²SCAN": 0.0}, "Marcus's_barrier_eV": {"HSE06": 0.0, "DD-r²SCAN": 0.0, "HISS": 0.0}, "absorbed_light_that_frees_the_carrier_eV": {"HSE06": 0.69, "DD-r²SCAN": 0.67, "HISS": 0.74, "r²SCAN": 0.49}, "doubts_on_the_cross_section": "A value over 1.3e-13 cm² passes what s-wave scattering allows at 300 K, so it only shows that the capture is very fast.", "direct_multiphonon_cross_section_at_300_K_cm²": {"HSE06": 4.5e-12, "DD-r²SCAN": 4.2e-12, "HISS": 3.8e-12, "r²SCAN": 7.5e-12}, "its_range_among_the_hybrids_in_decades": 0.1, "in_HSE06": {"coupling_eV_per_u½Å": 0.016, "coupling_taken_at": "Bi_Si–Bi_Si(0)", "Sommerfeld_factor_at_300_K": 7.4, "coefficient_at_300_K_cm³_per_s": 9.3e-05, "cross_section_cm²": {"150 K": 1.2e-11, "450 K": 2.4e-12}, "its_activation_energy_near_300_K_eV": -0.04}}, "hole_capture": {"reaction": "Bi_Si–Bi_Si(0) + h⁺ → Bi_Si–Bi_Si(+1)", "centre": "neutral", "energy_released_eV": {"HSE06": 0.81, "DD-r²SCAN": 0.83, "HISS": 1.09, "r²SCAN": 0.63}, "barrier_rests_on_an_extended_curve_in": "DD-r²SCAN and r²SCAN", "barrier_on_the_curves_eV": {"HSE06": 1.35, "DD-r²SCAN": 1.01, "HISS": "not found, as too few points count", "r²SCAN": 0.17}, "Marcus's_barrier_eV": {"HSE06": 0.14, "DD-r²SCAN": 0.2, "HISS": 0.32}, "emitted_light_eV": {"HSE06": 0.45, "DD-r²SCAN": 0.47, "HISS": 0.67, "r²SCAN": 0.29}, "its_width_at_0_K_eV": {"HSE06": 0.09, "DD-r²SCAN": 0.09, "HISS": 0.1, "r²SCAN": 0.08}, "direct_multiphonon_cross_section_at_300_K_cm²": {"HSE06": 2e-24, "DD-r²SCAN": 2e-24, "r²SCAN": 5.8e-17}, "its_range_among_the_hybrids_in_decades": 0.0, "in_HSE06": {"coupling_eV_per_u½Å": 0.012, "coupling_taken_at": "Bi_Si–Bi_Si(0)", "Sommerfeld_factor_at_300_K": 1.0, "coefficient_at_300_K_cm³_per_s": 3.1e-17, "cross_section_cm²": {"150 K": "under 1e-24", "450 K": 4.2e-22}}}, "agreement_between_methods": {"the_level_lies": {"in the gap's upper half": "HSE06, DD-r²SCAN, HISS and r²SCAN"}, "the_lower_barrier_on_the_curves_is": {"the electron's": "HSE06, DD-r²SCAN and r²SCAN"}, "the_electron's_capture_is": {"not inverted": "HSE06, HISS and r²SCAN", "inverted": "DD-r²SCAN"}, "the_hole's_capture_is": {"inverted": "HSE06, DD-r²SCAN, HISS and r²SCAN"}, "range_of_λ_among_the_hybrids_as_percent_of_its_mean": 20}, "atoms_in_HSE06": {"orbital_that_takes_the_carrier": "By Löwdin's projections at x = 0.43 and one k-point, which can make like atoms differ, it has 16% on Bi2 (mostly p) and 10% on Bi1 (mostly s), and 19% on the half of the atoms that is furthest from the defect.", "bonds_and_near_distances_that_change_most_Å_from_+1_to_0": ["Bi1–Bi2 2.895 → 3.232", "Si9–Si2 2.330 → 2.366", "Si3–Si7 2.330 → 2.366", "Si8–Si1 2.330 → 2.366", "Si6–Bi1 2.613 → 2.637", "Si5–Bi1 2.613 → 2.637"], "columns": "atom | place at x = 0, in Å from the defect's middle | move to x = 1, in Å | moments at x = 0 and 1, in μB", "nearest_atoms": ["Bi1 | -0.84 0.84 0.83 | 0.28 -0.28 -0.28 | 0.05 0.00", "Bi2 | 0.84 -0.84 -0.83 | 0.47 -0.47 -0.47 | 0.05 0.00", "Si1 | 2.24 0.86 -2.24 | -0.03 0.09 0.03 | 0.03 0.00", "Si2 | -0.86 -2.24 -2.24 | -0.09 0.03 0.03 | 0.03 0.00", "Si3 | 2.24 -2.24 0.86 | -0.03 0.03 0.09 | 0.03 0.00", "Si4 | 0.86 2.24 2.24 | -0.12 -0.06 -0.06 | 0.04 0.00", "Si5 | -2.24 -0.86 2.24 | 0.06 0.12 -0.06 | 0.04 0.00", "Si6 | -2.25 2.24 -0.86 | 0.06 -0.06 0.12 | 0.04 0.00", "Si7 | 3.47 -3.47 -0.69 | -0.01 0.01 0.08 | 0.01 0.00", "Si8 | 3.47 -0.69 -3.47 | -0.01 0.08 0.01 | 0.01 0.00", "Si9 | 0.69 -3.47 -3.47 | -0.08 0.01 0.01 | 0.01 0.00"]}, "curves_in_HSE06": {"columns": "x | Q in u½Å | the cell's energy in eV above its own minimum, of Bi_Si–Bi_Si(+1) | of Bi_Si–Bi_Si(0). Brackets mark a point that the curve leaves out, as one charge's electrons are changing their state there or before it, and a dash one that wasn't obtained.", "points": ["-1.10 | -15.80 | 2.606 | –", "-0.84 | -11.99 | 1.411 | –", "-0.58 | -8.33 | 0.626 | (0.813)", "-0.37 | -5.24 | 0.222 | (0.439)", "0.00 | 0.00 | 0.000 | (0.232)", "0.14 | 2.05 | 0.017 | (0.243)", "0.29 | 4.09 | 0.052 | (0.251)", "0.43 | 6.14 | 0.085 | 0.229", "0.57 | 8.19 | 0.117 | 0.173", "0.71 | 10.24 | 0.161 | 0.098", "0.86 | 12.28 | 0.235 | 0.030", "1.00 | 14.33 | 0.356 | 0.000", "1.32 | 18.98 | 0.877 | 0.228", "1.51 | 21.67 | 1.376 | 0.624", "1.74 | 24.95 | 2.215 | 1.407", "1.98 | 28.41 | (3.380) | 2.587"]}, "host_crystal": {"primitive_cell_Å": ["0.0000 2.7221 -2.7221", "-2.7221 -2.7221 0.0000", "0.0000 2.7221 2.7221"], "supercell_matrix": [[-3, -6, -3], [-3, 0, 3], [-3, 0, -3]], "nearest_image_Å": 16.3, "means_over_directions_in_HSE06": {"optical_permittivity": 11.22, "static_permittivity": 11.2}, "masses_of_one_band_and_valley_in_HSE06": {"electron": {"density_of_states": 0.32, "harmonic_mean": 0.26}, "hole": {"density_of_states": 0.57, "harmonic_mean": 0.22}}}, "notes_on_the_results": {"notes_with_values_in_HSE06_unless_they_name_another_method": ["Bi_Si–Bi_Si(+1) is never the lowest charge (a negative U), by at least 0.00 eV: +2 and 0 are equal at 0.81 eV from the valence band's edge.", "In Bi_Si–Bi_Si(0), Bi has left its site.", "In the search for starts this pair at +1 lay above its separated parts at every Fermi level, so there it isn't bound, and would last only while they can't move.", "In HSE06, DD-r²SCAN, HISS and r²SCAN an atom moves by over 0.6 Å, so one straight vibration describes the change only roughly."]}, "run_times": ["HSE06 relaxation and search for lower electronic states in our DFT code, 3 runs (216 atoms): 27 to 52 s each on one H100.", "HSE06 in our DFT code: both charges' relaxations, the points of both curves, and the searches for lower electronic states (216 atoms): 471 s on one H100.", "HSE06 relaxation of the perfect supercell, and band edges in the primitive cell, in our DFT code (216 atoms): 23 s on one H200.", "HSE06 electron–phonon couplings with the band edges in our DFT code (216 atoms): 257 s on one H100.", "DD-r²SCAN in our DFT code: both charges' relaxations, the points of both curves, and the searches for lower electronic states (216 atoms): 589 s on one H100.", "DD-r²SCAN relaxation of the perfect supercell, and band edges in the primitive cell, in our DFT code (216 atoms): 18 s on one H200.", "HISS in our DFT code: both charges' relaxations, the points of both curves, and the searches for lower electronic states (216 atoms): 368 s on one H100.", "HISS relaxation of the perfect supercell, and band edges in the primitive cell, in our DFT code (216 atoms): 29 s on one H100.", "r²SCAN in our DFT code: both charges' relaxations, the points of both curves, and the searches for lower electronic states (216 atoms): 3,221 s on 32 vCPUs (Intel Xeon 6975P-C).", "r²SCAN relaxation of the perfect supercell, and band edges in the primitive cell, in our DFT code (216 atoms): 31 s on 32 vCPUs (AMD EPYC)."]}